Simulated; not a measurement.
{"formula": "CoPuF6", "space_group": "R-3", "property": "relaxed structure and formation energy", "method": {"name": "r²SCAN+U (U = 2.3 eV on Co)", "program": "dft", "known_error": "On oxides and halides with a U in our tests, it missed measured formation enthalpies by 0.03 eV per atom and volumes by 1% on average."}, "notes": ["The values with spin–orbit coupling rest on a further run, with no atom moved and the spins started along c. All the others leave it out. With Pa to Cm we haven't tested the coupling's effect on the formation energy against measurement, and it can differ much between functionals and between programs.", "The hull is built from a list of measured and predicted phases of these elements, in the same method. Most of those were relaxed by a learned potential and then loosely by DFT, which in a few left the potential's cell as it was.", "The energies of the metals with a U, and of O₂, F₂ and Cl₂, each have a shift that is fitted to measured formation enthalpies.", "In our tests on fluorides of Cr and Co, the method favoured the metal's higher valence by about 0.2 eV per metal atom, which bears on the energy above the hull.", "The density takes Pu's mass number as 244.", "A partly filled 5f shell has several states in r²SCAN, and a calculation can end in one that is up to 0.1 eV per atom above the lowest, with another gap and another ranking of the magnetic orders.", "The moments on plutonium are the spins alone, without the orbital moment, which opposes the spin and is usually as large or larger. The real moments on plutonium, and their order, may be quite different, or they may vanish.", "Plutonium has no stable isotope, so this crystal is radioactive.", "r²SCAN+U can choose the wrong magnetic order, or give one to a crystal that really has none."], "caution": "Some of these results are doubtful; see the notes after them.", "values": {"formation_energy_eV_per_atom": -3.273, "energy_above_hull_meV_per_atom": 59, "band_gap_eV": 1.29, "gap_is_direct": false, "least_direct_gap_eV": 1.32, "density_g_per_cm3": 5.65, "volume_Å3_per_atom": 15.31, "magnetic_order": "ferrimagnetic", "kind_of_order_is_decided_in_this_method": true, "net_moment_μB_per_formula_unit": 1.0, "formation_energy_with_spin_orbit_eV_per_atom": -3.294, "band_gap_with_spin_orbit_eV": 1.47, "dimensions_of_bonding": 3, "is_polar": false, "nearest_neighbours_Å": {"Co–F": 2.03, "Pu–F": 2.17}, "neighbours": {"Co": "6 F at 2.03 Å [CoF₆ octahedron]", "Pu": "6 F at 2.17 Å [PuF₆ octahedron]", "F": "1 Co at 2.03 Å and 1 Pu at 2.17 Å"}, "shortest_distances_of_other_pairs_Å": {"Co–Pu": 3.96}, "lowest_mixture_of_other_formulas": [{"formula": "PuF4", "space_group": "C2/c", "share_of_atoms": 0.625, "formation_energy_eV_per_atom": -3.913, "structure_is_from": "the Materials Project"}, {"formula": "CoF2", "space_group": "P4_2/mnm", "share_of_atoms": 0.375, "formation_energy_eV_per_atom": -2.363, "structure_is_from": "the Materials Project"}], "energy_above_that_mixture_meV_per_atom": 59}, "structure": {"cell": {"a": 5.311, "c": 15.041}, "sites": [["Co", "3a", 0, 0, 0], ["Pu", "3b", 0, 0, 0.5], ["F", "18f", 0.0097, 0.3744, 0.7459]], "relaxed_in": "r²SCAN+U (U = 2.3 eV on Co)", "before_relaxation": {"source": "a calculated one from the Alexandria database", "space_group": "R-3", "cell": {"a": 5.553, "c": 14.678}, "sites": [["Co", "3a", 0, 0, 0], ["Pu", "3b", 0, 0, 0.5], ["F", "18f", 0.0108, 0.3984, 0.7474]]}}, "notes_on_the_results": {"notes": ["DFT reaches this structure both by itself and after a learned potential has taken the relaxation's first steps. No distortion of lower symmetry was looked for, except any that an order of spins or orbitals brings, so the crystal may be unstable against one.", "Through its 6 F, Co shares corners with 6 Pu. Through its 6 F, Pu shares corners with 6 Co.", "The formation energy is relative to Co's fitted energy, distorted δ-Pu (not its usual form, antiferromagnetic in r²SCAN, unlike the real metal) and F₂'s fitted energy.", "Another structure of this formula, one from Alexandria in space group R-3 too, lies 3 meV per atom above the crystal, which counts as a tie, and its volume is about 6% larger.", "Occupations of the d shells' natural orbitals, out of 1 for each spin, with U = 2.3 eV on Co: Co, majority 1.00 × 3, 0.99 × 2 and minority 0.99 × 2, 0.08 × 2, 0.03.", "The electrons with a U may settle in several states, and this is the lowest that a search found in this cell.", "The band gap is indirect, from the zone-boundary point k = (0.5, 0, 0.5) to the zone-boundary point k = (0, 0, 1.5). Both edges of the gap belong to the majority spin. The least direct gap within one spin lies at the zone-boundary point k = (0, 0, 1.5). r²SCAN puts the filled 5f levels of plutonium too high and the empty ones too low, so the real gap may be much wider than r²SCAN's, as it was by 1.5 to 2 eV in our tests of three dioxides. Here k is in the reciprocal axes of the conventional cell."]}, "run_times": {"relaxation_and_ground_state": ["The learned potential PET-OMat, first guess at the structure, which DFT may not use (8 atoms): 11 s on 4 vCPUs (AMD EPYC).", "r²SCAN+U single point, 16 runs (spin-polarised): from 9 s (8 atoms, 4×4×4 k-mesh, light settings) to 76 s (8 atoms, 400 k-points) on 4 vCPUs, summing to 8.8 min.", "r²SCAN+U single point, 2 runs (spin-polarised): 27 s (32 atoms, 16 k-points, light settings) and 1.8 min (16 atoms, 200 k-points) on 16 vCPUs (AMD EPYC).", "r²SCAN+U search for the lowest filling of the orbitals, 3 runs (8 atoms, spin-polarised, light settings): from 14 s (25 k-points) to 40 s (16 k-points) on 4 vCPUs, summing to 90 s.", "r²SCAN+U relaxation, 3 runs (8 atoms, spin-polarised): from 62 s (4×4×4 k-mesh, 4 steps) to 3.5 min (4×4×4 k-mesh, 12 steps) on 4 vCPUs, summing to 5.6 min.", "r²SCAN+U relaxation (8 atoms, 98 k-points, spin-polarised, 2 steps): 21 s on 16 vCPUs (AMD EPYC).", "r²SCAN+U single point with band energies, 3 runs (8 atoms, 400 k-points, spin-polarised): from 19 s (bands at 62 k-points) to 22 s (bands at 90 k-points) on 16 vCPUs (AMD EPYC), summing to 61 s.", "r²SCAN+U single point with band energies (8 atoms, 4×4×4 k-mesh, bands at 13 k-points, spin-polarised): 14 s on 4 vCPUs (AMD EPYC).", "r²SCAN+U+SOC single point with band energies (8 atoms, 4×4×4 k-mesh, bands at 13 k-points): 84 s on 4 vCPUs (Intel Xeon).", "r²SCAN+U+SOC single point with band energies (8 atoms, 4×4×4 k-mesh, with a search for the band edges over many further k-points): 52 s on 16 vCPUs (AMD EPYC).", "Together these used 2.4 vCPU-hours."]}}